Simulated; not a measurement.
{"formula": "Nb6PtCu", "space_group": "Pm-3", "property": "orbital make-up of the electronic states", "method": {"name": "r²SCAN, with Löwdin's projections of the states", "program": "our DFT code", "known_error": "In our tests on 61 crystals, our DFT code and VASP agreed within 0.05 eV on a centre and 1 point on a share nine times in ten, but another choice of orbitals often changes a share by 10 to 60% of itself, and typically moves a centre by 0.1 eV, or by 0.3 for an early metal's d and 0.7 for a metal's p."}, "notes": ["Our DFT code projects the states on free atoms' orbitals, made orthogonal by Löwdin's method, and our own script averages over energy, so counts and shares are approximate.", "A shell's centre is the mean energy of the middle 80% of its filled states, over all its element's atoms, and its marks are the means around their 10% and 90% points. Its count includes its share of the bonds, so a formally empty shell has one too.", "Energies are from the Fermi level, and states are counted down to −12 eV, or −17 for Nb 4d. A shell may have gaps between its marks, so its centre is a mean and needn't be a level. Weight in a distant band can pull a mark far out, and the centre too.", "Densities of states are of both spins, and are converged to about 5%, except beside narrow peaks and in dips. Those at the Fermi level are averaged over about 0.1 eV, so beside a steep edge they take in its tail.", "The rest of the states lies in shells that aren't named, such as most elements' outer s, or in no orbital, as between the atoms. Most metals' empty p shells aren't projected on, so their neighbours' counts and shares take in part of that weight.", "These states are calculated without spin–orbit coupling, which would split Pt 5d."], "structure": {"cell": {"a": 5.14}, "sites": [["Nb", "6f", 0.2492, 0, 0.5], ["Pt", "1a", 0, 0, 0], ["Cu", "1b", 0.5, 0.5, 0.5]], "relaxed_in": "r²SCAN", "starting_structure": "a calculated one, made by putting other elements into a structure from the Materials Project or the Crystallography Open Database and relaxing it with the learned potential PET-OMat"}, "values": {"filled_shells": {"Nb 4d": {"electrons_per_atom": 4.3, "centre_eV": -2.22, "lower_mark_eV": -4.8, "upper_mark_eV": -0.6}, "Pt 5d": {"electrons_per_atom": 8.7, "centre_eV": -4.59, "lower_mark_eV": -5.2, "upper_mark_eV": -2.4}, "Cu 3d": {"electrons_per_atom": 9.6, "centre_eV": -3.37, "lower_mark_eV": -3.9, "upper_mark_eV": -2.0}}, "states_at_the_fermi_level_per_eV_per_atom": 1.19, "mean_states_per_eV_per_atom_in_ranges_from_the_fermi_level": {"−1.5 to 0 eV": 0.86, "−0.3 to 0 eV": 0.69, "0 to 0.3 eV": 1.48, "0 to 1.5 eV": 0.83}, "shares_at_the_fermi_level_percent": {"Nb 4d": 84, "Pt 5d": 5, "Cu 3d": 3, "the rest": 8}, "states_at_the_fermi_level_per_eV_per_atom_of_its_element": {"Nb 4d": 1.33, "Pt 5d": 0.46, "Cu 3d": 0.27}}, "ground_state": {"method": "r²SCAN", "program": "our DFT code", "energy_above_hull_meV_per_atom": 41, "magnetic_order": "none"}, "notes_on_the_results": {"notes": ["Within 1.5 eV of the Fermi level the density of states, per eV and atom and averaged over about 0.1 eV, is highest (1.54) at +0.20 eV. It stays above half of that from −0.13 to +0.62 eV. Within 1.5 eV of the Fermi level it is lowest (0.35) at +1.40 eV."]}, "run_times": {"this_property": ["Our DFT code, r²SCAN single point with density of states (8 atoms, 7×7×7 k-mesh, 13×13×13 k-mesh for the density of states): 26 s on 4 vCPUs (AMD EPYC)."]}}